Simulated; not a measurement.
{"formula": "BaSr5O6", "space_group": "C2/m", "property": "elastic stiffness", "method": {"name": "r²SCAN, from the stresses under strains of about 1% with the atoms relaxed, at 0 K", "program": "dft", "known_error": "In our tests of r²SCAN on semiconductors and insulators without moments, the bulk modulus was typically 6% from the measured one (167 crystals), and the shear modulus 4%, mostly too high (57)."}, "notes": ["The constants are the independent ones, in Voigt's notation, with x along a and y in the plane of a and b.", "The first three moduli are a polycrystal's, as Hill's means of Reuss's and Voigt's bounds, and they give the sound speeds and the Debye temperature. The hydrostatic bulk modulus is a single crystal's, in the limit of zero pressure. The minimum conductivity is Cahill's estimate of what vibrations alone would carry in the same solid fully disordered, at high temperature, and isn't the crystal's.", "An elastically stable crystal can still have unstable vibrations.", "The remaining notes are on the crystal's structure and ground state.", "The gap in r²SCAN is typically 20 to 30% too narrow, by our tests."], "structure": {"cell": {"a": 6.405, "b": 11.094, "c": 6.397, "beta": 109.5}, "sites": [["Ba", "2a", 0, 0, 0], ["Sr", "2d", 0, 0.5, 0.5], ["Sr", "4g", 0, 0.3335, 0], ["Sr", "4h", 0, 0.1682, 0.5], ["O", "4i", 0.2595, 0, 0.7438], ["O", "8j", 0.2426, 0.3275, 0.7458]], "relaxed_in": "r²SCAN", "starting_structure": "a calculated one from the Alexandria database"}, "values": {"bulk_modulus_GPa": 89.5, "shear_modulus_GPa": 54.2, "young_modulus_GPa": 135, "poisson_ratio": 0.25, "elastically_stable": true, "elastic_constants_GPa": {"C11": 160, "C12": 52.9, "C13": 55.9, "C22": 160, "C23": 55.5, "C33": 157, "C44": 57.0, "C55": 57.5, "C66": 53.3, "C15": -5.0, "C25": 4.6, "C35": -0.4, "C46": 4.9}, "density_g_per_cm3": 5.2, "hydrostatic_bulk_modulus_GPa": 89.5, "bulk_modulus_bounds_GPa": [89.5, 89.5], "shear_modulus_bounds_GPa": [54.0, 54.4], "universal_anisotropy_index": 0.04, "bulk_over_shear_modulus": 1.65, "young_moduli_along_x_y_z_GPa": [132, 131, 127], "linear_compressibilities_along_x_y_z_per_TPa": [3.7, 3.74, 3.74], "longitudinal_sound_speed_km_per_s": 5.57, "transverse_sound_speed_km_per_s": 3.23, "mean_sound_speed_km_per_s": 3.58, "debye_temperature_K": 408, "minimum_lattice_thermal_conductivity_W_per_m_K": 0.98}, "ground_state": {"method": "r²SCAN", "program": "dft", "energy_above_hull_meV_per_atom": 16, "magnetic_order": "none"}, "run_times": {"this_property": ["r²SCAN relaxation in a fixed cell for the elastic constants, 7 runs (12 atoms, 100 k-points): from 15 s (2 steps) to 29 s (3 steps) on 4 vCPUs, summing to 2.2 min.", "r²SCAN relaxation in a fixed cell for the elastic constants (12 atoms, 100 k-points, 3 steps): 11 s on 16 vCPUs (AMD EPYC).", "Together these used 12 vCPU-minutes."]}}